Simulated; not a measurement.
{"formula": "LaInO3", "space_group": "Pnma", "property": "elastic stiffness", "method": {"name": "r²SCAN, from the stresses under strains of about 1% with the atoms relaxed, at 0 K", "program": "dft", "known_error": "In our tests of r²SCAN on semiconductors and insulators without moments, the bulk modulus was typically 6% from the measured one (167 crystals), and the shear modulus 4%, mostly too high (57)."}, "notes": ["The constants are the independent ones, in Voigt's notation, with x along a and y in the plane of a and b.", "The first three moduli are a polycrystal's, as Hill's means of Reuss's and Voigt's bounds, and they give the sound speeds and the Debye temperature. The hydrostatic bulk modulus is a single crystal's, in the limit of zero pressure. The minimum conductivity is Cahill's estimate of what vibrations alone would carry in the same solid fully disordered, at high temperature, and isn't the crystal's.", "An elastically stable crystal can still have unstable vibrations.", "The remaining notes are on the crystal's structure and ground state.", "The gap in r²SCAN is typically 20 to 30% too narrow, by our tests."], "caution": "The crystal's structure or ground state is in some doubt; see the notes after the results.", "values": {"bulk_modulus_GPa": 159, "shear_modulus_GPa": 62.9, "young_modulus_GPa": 167, "poisson_ratio": 0.33, "elastically_stable": true, "elastic_constants_GPa": {"C11": 245, "C12": 118, "C13": 128, "C22": 219, "C23": 116, "C33": 245, "C44": 61.5, "C55": 61.2, "C66": 78.4}, "density_g_per_cm3": 7.12, "hydrostatic_bulk_modulus_GPa": 158, "bulk_modulus_bounds_GPa": [158, 159], "shear_modulus_bounds_GPa": [62.4, 63.3], "universal_anisotropy_index": 0.08, "bulk_over_shear_modulus": 2.53, "young_moduli_along_x_y_z_GPa": [157, 145, 160], "linear_compressibilities_along_x_y_z_per_TPa": [1.86, 2.57, 1.89], "longitudinal_sound_speed_km_per_s": 5.84, "transverse_sound_speed_km_per_s": 2.97, "mean_sound_speed_km_per_s": 3.33, "debye_temperature_K": 411, "minimum_lattice_thermal_conductivity_W_per_m_K": 1.1}, "structure": {"cell": {"a": 5.949, "b": 8.252, "c": 5.734}, "sites": [["La", "4c", 0.0533, 0.25, 0.4845], ["In", "4a", 0, 0, 0], ["O", "4c", 0.4552, 0.25, 0.6129], ["O", "8d", 0.1984, 0.5598, 0.6961]], "relaxed_in": "r²SCAN", "starting_structure": "a measured one from the Crystallography Open Database"}, "ground_state": {"method": "r²SCAN", "program": "dft", "energy_above_hull_meV_per_atom": 0, "magnetic_order": "none"}, "notes_on_the_results": {"notes": ["The remaining notes are on the crystal's structure and ground state.", "Only estimates put some other structures of this formula higher, so one may still be lower. They rest partly on a stored DFT result in the DFT code's r²SCAN, and partly on structures that a learned potential relaxed, and DFT didn't."]}, "run_times": {"this_property": ["r²SCAN relaxation in a fixed cell for the elastic constants, 6 runs (20 atoms, 72 k-points): from 36 s (4 steps) to 59 s (5 steps) on 16 vCPUs, summing to 4.9 min."]}}